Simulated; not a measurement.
{"formula": "CsU2O6", "space_group": "Imma", "property": "refractive index and optical absorption", "method": {"name": "r²SCAN+U by independent particles, moved to HSE06's gap, without excitons, local fields, phonons or spin–orbit coupling", "program": "dft", "known_error": "We have no test on magnets, and in our tests on 54 other crystals with direct gaps over 1.2 eV, it missed the refractive index measured below the gap by 3% on average."}, "notes": ["Spin–orbit coupling, which is left out, splits a partly filled f shell, and may change the gap and this spectrum markedly.", "The onsets share the error of HSE06's gap. We have no test on such magnets, and in our tests on four magnetic dioxides of actinides HSE06 missed the measured gap by 0.3 eV on average.", "Coordinates of k are in the reciprocal axes of the conventional cell.", "The remaining notes are on the crystal's structure and ground state.", "The ground state's moments on uranium are the spins alone, without the orbital moments that spin–orbit coupling brings. The real moments on uranium, and their order, may be quite different, or they may vanish.", "In our tests on UO₂, CeO₂ and CeF₃, the gap in r²SCAN+U was about 1 to 3 eV too narrow (against the measured gaps in Chen and Kaltsoyannis, J. Phys. Chem. C 126, 11426, 2022; Lukens et al., Chemical Science, 2023; and Itoh et al., Journal of Luminescence, 2009).", "With spin–orbit coupling a gap in r²SCAN+U is usually too narrow, so it needn't be nearer the real one than the gap without.", "r²SCAN+U can choose the wrong magnetic order, or give one to a crystal that really has none.", "With a U, an order of the f orbitals can distort a crystal far more than it really does."], "structure": {"cell": {"a": 7.88, "b": 7.985, "c": 11.211}, "sites": [["Cs", "4e", 0, 0.25, 0.6226], ["U", "4a", 0, 0, 0], ["U", "4c", 0.25, 0.25, 0.25], ["O", "4e", 0, 0.25, 0.318], ["O", "4e", 0, 0.25, 0.9383], ["O", "16j", 0.1863, 0.0556, 0.1228]], "relaxed_in": "r²SCAN+U (U = 1 eV on uranium)", "starting_structure": "a calculated one from the Materials Project"}, "values": {"refractive_index_at_long_wavelengths": 1.97, "electronic_permittivity": 3.87, "refractive_index_at_589_nm": 2.03, "refractive_index_at_589_nm_by_polarisation": {"along a": 2.03, "along b": 2.02, "along c": 2.02}, "birefringence_at_long_wavelengths": 0.019, "birefringence_at_589_nm": 0.016, "abbe_number": 22, "onset_of_direct_absorption_at_1_per_μm_eV": 2.88, "onset_above_band_gap_eV": 0.01, "onset_of_direct_absorption_at_10_per_μm_eV": 4.52, "direct_absorption_at_589_nm_per_μm": 0, "efficiency_of_an_ideal_solar_cell_0.5_μm_thick_by_direct_absorption_percent": 1.6}, "ground_state": {"method": "r²SCAN+U", "program": "dft", "energy_above_hull_meV_per_atom": 0, "magnetic_order": "antiferromagnetic"}, "notes_on_the_results": {"notes": ["Every transition is moved up by 1.43 eV, which makes the least direct gap 2.88 eV, as in HSE06. That is also its band gap, to within 0.02 eV.", "The transition across r²SCAN+U's least direct gap, at the zone-boundary point k = (0.5, 0, 0.5), is forbidden or nearly so: its Kane energy 2|p|²/m is under 0.01 eV. No transition at that point up to 3.0 eV higher has a mean Kane energy of 1 eV.", "Some polarisation reaches 1 per μm at 2.88 eV, and each has done so by 2.96 eV. But they don't all reach it at once until 4.35 eV. By axis, it is first reached at 2.88 eV along a, 2.96 eV along b and 2.88 eV along c.", "Up to 10 eV, the mean ε₂, smoothed, has peaks of 3.0 at 4.8 eV, 3.5 at 5.6 eV and 4.2 at 8.0 eV.", "Sunlight (AM1.5G) offers 2.6 mA/cm² above the band gap of 2.88 eV, of which a film 500 nm thick on a mirror, with no reflection at its front, absorbs 0.7. With only the radiative loss of a perfect absorber with that gap, a film's efficiency would be 1.6%.", "In a magnet one shift for all transitions is crude, and those within an ion's own shell, which colour many such crystals, are missing. With uranium, spin–orbit coupling could lower the edge by anything from almost nothing to about 1.2 eV, depending on which states form it. If p, d or f levels of uranium form a band edge, spin–orbit coupling mixes them, which can brighten a weak or forbidden transition, though not one that parity forbids, and can shrink the spread between polarisations. r²SCAN+U misplaces the f levels of uranium, so the transitions from or to them are unreliable.", "The remaining notes are on the crystal's structure and ground state.", "The crystal's relaxation began in space group Fd-3m with 18 atoms in the primitive cell, and didn't keep that symmetry."]}, "run_times": {"this_property": ["HSE06 single point with band energies, 2 runs (18 atoms, 3×3×3 k-mesh, spin-polarised): 5.9 min (bands at 7 k-points) and 6.6 min (bands at 6 k-points) on 16 vCPUs (AMD EPYC).", "PBEsol+U single point, 2 runs (18 atoms, 2×2×2 k-mesh, spin-polarised): 18 to 24 s each on 4 vCPUs (AMD EPYC).", "PBEsol+U search for the lowest filling of the orbitals (18 atoms, 2×2×2 k-mesh, spin-polarised, light settings): 99 s on 4 vCPUs (AMD EPYC).", "r²SCAN+U single point with independent-particle optics, 2 runs (18 atoms, 5×5×5 k-mesh, spin-polarised): 50 s (1 k-point for the optics, 74 empty bands) and 20 min (117 empty bands) on 16 vCPUs (AMD EPYC).", "Together these used 9.0 vCPU-hours."]}}